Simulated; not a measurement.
{"formula": "NaTlAu2Te2", "space_group": "P-3m1", "property": "optical response and colour of a metal", "method": {"name": "r²SCAN+rVV10", "program": "dft", "known_error": "In our tests on 21 metals, its reflectance near 633 nm missed the measured one by 4 percentage points in the median, but by 19 to 28 in copper, TiN and AuAl₂, and in an earlier test by 38 in VN."}, "notes": ["The spectrum is that of independent particles, without local fields or spin–orbit coupling. The free electrons' damping isn't calculated, but taken as 0.1 eV. The transitions between bands are smeared by 0.1 eV, and their lifetimes, which would smooth peaks and dips, are left out.", "A reflectance is a flat surface's at normal incidence, and the colour is that of its mirror reflection in daylight. They and ε are means over polarisations. The film is free-standing and has that mean ε, and the sunlight is AM1.5G. The sphere is far smaller than the wavelength, and a value for a range is a mean over photon energy.", "r²SCAN+rVV10 puts the filled d bands of Au too high, so any transitions from them begin too low, in a true metal by some tenths of an eV."], "caution": "Some of these results are doubtful; see the notes after them.", "values": {"unscreened_plasma_energy_of_free_electrons_eV": null, "polarisation_of_plasmon_and_onset": "none, as they are those of the mean ε", "lowest_plasmon_eV": null, "interband_onset_eV": null, "reflectance_percent": {"450 nm": 41, "550 nm": 38, "633 nm": 34, "650 nm": 33}, "permittivity_at_633_nm": {"ε1": 12, "ε2": 5.6}, "interband_ε2": {"0.5 eV": 11, "0.75 eV": 10, "1 eV": 8.7, "1.25 eV": 7.2, "1.5 eV": 6.3, "2 eV": 5.5, "3 eV": 14, "5 eV": 7.9}, "colour_CIELAB": {"L*": 68, "a*": -4, "b*": -5, "C*": 6}, "sunlight_absorbed_by_an_opaque_piece_percent": 64, "daylight_through_a_10_nm_film_percent": 41, "width_of_hyperbolic_range_eV": 0.0, "absorption_of_a_small_sphere_in_water_um2_per_um3": {"400 to 700 nm": 7.7, "700 to 1350 nm": 3.3}, "mean_interband_ε2_from_800_to_2500_nm": 8.6}, "structure": {"cell": {"a": 4.666, "c": 8.741}, "sites": [["Na", "1a", 0, 0, 0], ["Tl", "1b", 0, 0, 0.5], ["Au", "2d", "1/3", "2/3", 0.2261], ["Te", "2d", "1/3", "2/3", 0.764]], "relaxed_in": "r²SCAN+rVV10", "starting_structure": "a calculated one from the Open Quantum Materials Database"}, "ground_state": {"method": "r²SCAN+rVV10", "program": "dft", "energy_above_hull_meV_per_atom": 23, "magnetic_order": "none"}, "notes_on_the_results": {"notes": ["In this method it is a semimetal, whose few free carriers depend on how the Fermi level is smeared. Their plasma energy comes out about 0.6 eV (0.7 across c and 0.1 along c), which is too rough to count as a value, and the plasmon gets none either.", "Up to 8 eV, the mean ε₂ of the transitions between bands has a local peak of 16 at 3.3 eV. It is already over 1 at 0.3 eV, the lowest energy that is looked at, so no onset is given.", "At 633 nm, depending on the polarisation, it reflects 35% across c and 30% along c, a contrast of 6 points by the unrounded values.", "The absorption of a small sphere of it in water has no strong, clear peak between 0.5 and 5 eV, but rises to 58 μm² per μm³ by 5 eV. The sphere's plasmon needs ε₁ near −3.5 and a small ε₂.", "From 3.54 eV to 5.73 eV, ε₁ is negative for one polarisation and positive for another. But to count as hyperbolic it has to be larger in size than ε₂ in both, and no such range is 0.05 eV wide. Within that stretch it comes nearest at 4.72 eV, where ε is −3.8 + 8.2i across c and 5.6 + 7.2i along c.", "The remaining notes are on the crystal's structure and ground state.", "The ground state's bands, in r²SCAN+rVV10, touch or overlap only slightly, and that functional can close a real gap."]}, "run_times": {"this_property": ["r²SCAN+rVV10 single point with independent-particle optics (6 atoms, 450 k-points, 93 bands, k·p interpolation between the k-points): 76 s on 4 vCPUs (Intel Xeon)."]}}